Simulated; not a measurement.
{"material": "amorphous B₅₇N₃₈H₅ at 3.420 g/cm³", "nominal_atomic_percent": {"B": 57.0, "H": 5.0, "N": 38.0}, "how_its_cells_were_made": "Learned potentials (NEPs) cooled 6 melts of about 103 atoms (starting temperature 4000 K) at 35 to 560 K/ps, at the stated density. Of several coolings of each, the amorphous one of lowest energy was annealed by the learned potential PET-MAD. The amorphous ones were 5 from NEP89. VASP, in r²SCAN+rVV10 without spin, then relaxed each glass's atoms at 0 K. Springs hindered gas molecules from forming while it was hot. The density is an input. So fast a quench leaves far more dangling bonds than a real film has, and the composition may really crystallise or unmix.", "remarks": ["Some of these results are doubtful; see the notes after them."], "cells": 5, "density": {"method": "It's an input.", "g_per_cm3": 3.42}, "pressure": {"method": "The static pressure at that density, in r²SCAN+rVV10 by our DFT code.", "known_error": "It was within 1.5 GPa of VASP's in 19 films. It depends on the quench, and isn't a prediction of a deposited film's stress.", "caution": "Some of these results are doubtful; see the notes after them.", "gpa": 44.8, "notes_on_the_results": {"caution": ["At this density the quenched network is strongly compressed, so the values below aren't those of a film that is free of stress."]}}, "thermal_conductivity": {"method": "Calculated by the harmonic theory of Allen and Feldman, in r²SCAN+rVV10 without spin, by our plane-wave PAW DFT code. That relaxed each cell's atoms again at its volume, to 0.003 eV/Å, and found its force constants by perturbation theory, at 500 eV and the k-point (¼, ¼, ¼). They were interpolated to 4×4×4 wavevectors, with the long-ranged forces of the Born charges. Those forces are left out in cell 2, where the filled and empty levels at that k-point, which may be a defect's, lie within 0.5 eV, and the levels there are smeared by 0.05 eV. A mode's diffusivity sums its couplings to the others by the heat flux, and we gave that sum's delta function a Gaussian's standard deviation of 2.7 to 2.9 meV, which is four spacings of the lower half of the modes. The modes have Bose–Einstein statistics, and the structure is frozen at every temperature. Anharmonicity, the long free paths of sound waves, any electrons' heat and a film's interfaces are left out.", "known_error": "It failed its check, and can read far too low. For 17 films of silicon nitride, silicon and carbon at room temperature, it gave a median 0.7 of the measured value, and 0.4 to 1.0 for eight in ten. It told them apart no better than one constant does. Hydrogenated silicon came out at a third of the measured value, and a bulk diamond-like carbon at under a tenth. Three carbon films read 0.8 to 1.5 at room temperature, and 0.4 to 0.9 at 100 K.", "numerical_tests": "In tests on ten networks' cells, more k-points moved the value at 300 K by 1% or less, and the Born charges' forces by up to 3%. Twice the atoms raised silicon's by 11%. VASP's force constants, with our own sum, agreed within about 1% in one cell.", "cautions": ["Some of these results are doubtful; see the notes after them."], "at_300_k_w_per_m_k": 2.45, "its_standard_error_over_the_cells": 0.05, "by_cell_at_300_k_w_per_m_k": {"1": 2.34, "2": 2.64, "3": 2.46, "4": 2.42, "5": 2.41}, "thermal_diffusivity_at_300_k_mm2_per_s": 0.984, "by_temperature_w_per_m_k": {"100 K": 0.513, "150 K": 1.03, "200 K": 1.56, "250 K": 2.04, "300 K": 2.45, "400 K": 3.07, "500 K": 3.47, "600 K": 3.74}, "notes_on_the_results": {"cautions": ["In cell 2, the Bragg reflections are near or over our limit for a glass, so there may be some crystalline order.", "In every cell, halving or doubling the Gaussian changes the value at 300 K by 15 to 20%.", "In every cell, halving or doubling the Gaussian changes the value at 100 K by 47 to 55%."]}}, "minimum_thermal_conductivity": {"method": "Cahill and Pohl's formula, for comparison, with the speeds of sound from Voigt's averages of VASP's r²SCAN+rVV10 elastic constants. For those a learned potential proposed how the ions follow a strain.", "known_error": "For 17 films, the value at 300 K was a median 0.75 of the measured one, and 0.55 to 1.5 for eight in ten. It told them apart no better than one constant does.", "longitudinal_and_transverse_speeds_km_per_s": [15.5, 9.29], "at_300_k_w_per_m_k": 1.9, "at_high_temperature_w_per_m_k": 6.0}, "thermodynamics": {"method": "Our harmonic sums over the same r²SCAN+rVV10 modes of our DFT code, at constant volume.", "known_error": "They weren't checked against measurements. They leave out anharmonicity, expansion, the glass transition and the configurational entropy.", "heat_capacity_j_per_g_k": {"100 K": 0.0622, "150 K": 0.186, "200 K": 0.355, "250 K": 0.542, "300 K": 0.729, "400 K": 1.06, "500 K": 1.31, "600 K": 1.5}, "vibrational_entropy_at_300_k_j_per_k_and_mole_of_atoms": 4.11, "zero_point_energy_mev_per_atom": 166.0}, "vibrations": {"method": "Our sums over the same harmonic r²SCAN+rVV10 modes and Allen–Feldman diffusivities of our DFT code, with the cells pooled. A participation ratio is 1 where all atoms share a mode's energy equally.", "known_error": "They weren't checked against measurements. In four cells of various glasses, VASP's wavenumbers agreed within about 5 cm⁻¹ (root mean square). So small a cell describes the lowest band poorly, and overstates a localised mode's participation ratio.", "columns": ["per cent of the modes", "their mean diffusivity in mm²/s", "per cent of the conductivity at 300 K", "their mean participation ratio at Γ", "per cent of the infrared intensity at Γ, by the Born charges of cells 1, 3, 4 and 5"], "by_wavenumber_per_cm": {"0 to 200": [0.7, 6.113, 12.3, 0.16, 0.0], "200 to 400": [7.1, 1.672, 29.9, 0.43, 2.9], "400 to 600": [16.5, 0.958, 29.9, 0.52, 4.4], "600 to 800": [18.6, 0.775, 18.7, 0.52, 7.0], "800 to 1000": [18.8, 0.423, 6.3, 0.44, 17.6], "1000 to 1200": [21.3, 0.255, 2.4, 0.39, 35.5], "1200 to 1400": [12.5, 0.153, 0.5, 0.24, 21.7], "1400 to 1600": [2.2, 0.037, 0.0, 0.06, 2.7], "1600 to 1800": [0.6, 0.005, 0.0, 0.02, 1.1], "1800 to 2000": [0.2, 0.003, 0.0, 0.01, 0.6], "2000 to 2200": [0.1, 0.0, 0.0, 0.01, 0.2], "2200 to 2400": [0.1, 0.001, 0.0, 0.01, 0.4], "2400 to 2600": [0.3, 0.004, 0.0, 0.01, 1.3], "2600 to 2800": [0.3, 0.002, 0.0, 0.01, 1.0], "2800 to 3000": [0.1, 0.001, 0.0, 0.01, 0.6], "3000 to 3200": [0.1, 0.006, 0.0, 0.01, 1.0], "3200 to 3400": [0.3, 0.003, 0.0, 0.01, 0.9], "3400 to 3600": [0.3, 0.001, 0.0, 0.01, 1.1]}}, "dielectric_response": {"method": "Perturbation theory in r²SCAN+rVV10 by our DFT code, on a shifted 2×2×2 mesh, with the ions' part from the harmonic modes at Γ. One soft mode can dominate that part in a cell, so these are medians over cells 1, 3, 4 and 5.", "known_error": "These weren't checked against measurements, and defect levels in a quenched cell's gap can inflate them. In 16 cells the electronic constant was a median 7% above that of a method in VASP, and the static one 11%.", "electronic_dielectric_constant": 6.8, "static_dielectric_constant": 10.7, "mean_born_charges_e": {"B": 1.42, "H": -0.07, "N": -2.13}}, "notes_on_the_results": {"remarks": ["1 of the 6 melts ended with crystallites or stacked layers, and is left out."]}, "run_times": ["r²SCAN+rVV10 relaxation, perturbation theory with a field and Allen–Feldman sums in our DFT code, 4 runs (102 to 106 atoms): 292 to 358 s each on 16 vCPUs (AMD EPYC).", "r²SCAN+rVV10 relaxation, perturbation theory and Allen–Feldman sums in our DFT code (102 atoms): 230 s on 16 vCPUs (AMD EPYC)."]}